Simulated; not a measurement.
{"property": "adsorption energy", "adsorbate": "SiF3", "adsorbate_name": "silicon trifluoride", "adsorbate_formula": "F3Si", "surface": "bare Cu(111)", "series": ["Adsorption of SiFx on bare Cu(111), changing the number of F", "Adsorption of SiF3 on the metals, nitrides and oxides that meet in selective deposition, changing the surface"], "definition": "The energy of the slab with one adsorbate, less those of the relaxed clean slab and the free adsorbate, so that a negative one means binding. It has no zero-point, thermal or spin–orbit term.", "method": "Plane-wave PAW DFT, with a dipole correction and Gaussian smearing of 0.2 eV, extrapolated to none. r²SCAN+rVV10 relaxed the slabs at a cutoff of 570 eV with a shifted 2×2 mesh, and their energies are single points with a shifted 4×4 mesh. rev-vdW-DF2 and vdW-DF2 each relaxed the lowest structure and its references again, with no search of its own (so a looser form may be lower in it) and with the slab scaled to its own lattice, at 510 eV (570 for vdW-DF2). The free adsorbate is in a box, at Γ with 0.01 eV of smearing. The DFT code's cutoffs are the middle of a smooth edge, and its single points have its search for lower electronic states. The slab's runs have no spin, and that with the adsorbate was tested for a magnetic state.", "slab": "The slab was cut from the bulk crystal, with 4 atomic layers. The lowest 2 are held at the bulk's places. Its cell has 64 Cu, and one adsorbate on one side, which is 1.14 per nm².", "search": "The learned potential PET-MAD with D3 and another learned potential proposed poses from 208 starts and 48 further moves. DFT took a few steps in 10 trials, and went on to relax 4. The search was for the whole molecule, and didn't look for its reactions, whose products may lie much lower. Starts were put in contact, so a barrier may lie between the gas and a structure here.", "known_errors": "Against 21 measured energies of atoms, CH₃, CO and NO on late transition metals, most at a higher coverage than ours, r²SCAN+rVV10 failed our check. It missed them by 0.55 eV on average (23% of their mean), always binding too strongly, and changes between like cases by 0.14 eV (38%). The other methods' errors in the energies were 20% in rev-vdW-DF2, 8% in vdW-DF2 and 8% in RPBE. For CO and NO alone r²SCAN+rVV10's error was 51%, and it put CO on another site on 4 of 5 metals where it is measured on top. None of those adsorbates had F or Si. Against the RPA on its own structures, on Cu, Ru, Mo and TiN, r²SCAN+rVV10 bound molecules more strongly by 0.42 eV on average (44%, in 38 cases), and atoms and radicals by 0.45 eV (12%, in 17). rev-vdW-DF2 did so by 21% and 13%. In 70 random cases, two searches that were at least as thorough as this one differed by over 0.05 eV in five (by up to 1.2 eV, or about 50%), and in a sixth only one of them found a minimum with the molecule whole. So a lower structure is missed in a few per cent or more. In 25 cases, 1.3 to 2 times the area moved the energy by 0.02 eV on average (1%), and 0.19 at most. On ten metallic faces two more held layers moved CO's and O's energies by 0.06 eV on average (2%), and by 0.13 at most.", "adsorption_energy_eV": {"r²SCAN+rVV10": -2.5, "rev-vdW-DF2": -2.26, "vdW-DF2": -1.9}, "agreement": "The 3 functionals agree on the sign. They span 0.60 eV, or 24% of r²SCAN+rVV10's value.", "in_r²SCAN+rVV10": {"geometry": {"about": "A bond here is a distance within 0.4 Å of the sum of two covalent radii, or 0.3 Å with H.", "binding": "Its Si is bonded to 1 Cu of the surface.", "bonds_to_the_surface": {"adsorbate Si (which had bonds to 3 F) to surface Cu": {"ang": [2.26], "bond_index_ICOBI": [0.47]}}, "height_of_its_lowest_Si_over_the_outermost_Cu_ang": 2.19, "its_most_changed_bonds_free_and_adsorbed_ang": {"Si–F": [[1.578, 1.602], [1.579, 1.597], [1.578, 1.59]]}, "angles_free_and_adsorbed_deg": {"at its bonded Si": [[107.8, 107.9, 107.9], [103.6, 104.2, 104.4]]}, "largest_move_in_the_slab_but_for_H_ang": {"Cu": 0.03}, "shortest_distance_to_its_periodic_images_ang": 7.6}, "parts_of_the_energy_eV": {"straining_the_slab": 0.01, "straining_the_adsorbate": 0.08, "joining_the_two_in_those_shapes": -2.59}, "rVV10's_term_within_the_whole_eV": -0.25, "bader_charges_e": {"net_on_the_adsorbate's_atoms": -0.12, "at_its_closest_bonds_before_and_after": {"adsorbate Si (which had bonds to 3 F)": [2.58, 2.52], "surface Cu": [-0.03, -0.23]}}, "dipole_of_the_free_adsorbate_debye": 1.05, "work_function_clean_and_covered_eV": [4.93, 5.59], "d_band_centre_of_the_clean_site_from_the_fermi_level_eV": {"Cu": -2.6}, "moments_muB": {"free_adsorbate": 1.0, "clean_slab": 0.0, "slab_with_the_adsorbate": 0.0, "of_which_on_the_adsorbate_by_hirshfeld": 0.0}, "vibrations": {"about": "Harmonic and unscaled. The slab is fixed but for atoms bonded to the adsorbate (unless 6.5 or more times as heavy as their partner), so some modes are partly the slab's. The zero-point change is with all of it fixed. The adsorbed list has only modes with over 12% of their kinetic energy on the adsorbate. Modes against the surface are rough, and those under 100 cm⁻¹ aren't listed.", "free_per_cm": [956, 954, 826, 401, 286, 285], "adsorbed_per_cm": [897, 874, 793, 437, 299, 290, 251, 109, 104], "change_of_zero_point_energy_on_adsorption_eV": 0.02}, "structure": {"about": "In Å, from the slab's nearest atom, with z along the outward normal.", "cell_ang": [[10.07, 0.0, 0.0], [-5.035, 8.721, 0.0], [0.0, 0.0, 23.0]], "adsorbate": ["Si 0.00 0.58 2.18", "F -1.14 1.58 2.68", "F -0.23 -0.74 3.05", "F 1.35 1.21 2.77"], "nearest_atoms_of_the_slab": ["Cu 0.00 0.00 0.00", "Cu -1.26 2.17 0.02", "Cu 1.26 2.17 0.00", "Cu 2.52 -0.02 -0.01", "Cu -2.52 -0.02 -0.02", "Cu -1.26 -2.20 -0.01", "Cu 1.25 -2.19 -0.01", "Cu 3.78 2.17 -0.01", "Cu -3.78 2.17 -0.02", "Cu 0.00 4.35 -0.02"]}}, "as_the_other_functionals_relaxed_it": {"rev-vdW-DF2": {"lattice_longer_by_percent": 1.3, "bond_from_its_Si_to_Cu_ang": 2.27}, "vdW-DF2": {"lattice_longer_by_percent": 5.4, "bond_from_its_Si_to_Cu_ang": 2.32}}, "orbital_levels_from_the_vacuum_eV": {"about": "An empty level within 1.2 eV of the vacuum is left out.", "r²SCAN+rVV10": {"free_adsorbate": {"highest_filled": -6.9, "lowest_empty": -3.81}}}, "runs_below": "They are those on the slab with its adsorbate, and any that ran out of memory. The references' had like inputs, and are left out with their warnings. The first steps were stopped after six on purpose, which the DFT code can call a failure.", "run_times": ["relaxations with a learned potential, and not DFT (68 atoms): 13 s on one shared H100.", "search for poses with the learned potential PET-MAD-S 1.6.0 and D3 (68 atoms): 918 s on 16 vCPUs (AMD EPYC).", "r²SCAN+rVV10 first steps from several poses in the DFT code, 3 runs (68 atoms): 247 to 657 s each on 8 vCPUs (AMD EPYC).", "r²SCAN+rVV10 relaxation, 3 runs (68 atoms): 70 to 220 s each on 8 vCPUs (AMD EPYC).", "r²SCAN+rVV10 forces at displaced structures, for vibrations, in the DFT code, 2 runs (68 atoms): 1,756 to 2,954 s each on 8 vCPUs (AMD EPYC, Intel Xeon).", "r²SCAN+rVV10 single point, 2 runs (68 atoms): 1,238 to 1,572 s each on 16 vCPUs (AMD EPYC).", "r²SCAN+rVV10 single point (68 atoms): 572 s on 8 vCPUs (AMD EPYC).", "rev-vdW-DF2 relaxation (68 atoms): 137 s on 8 vCPUs (AMD EPYC).", "rev-vdW-DF2 single point (68 atoms): 41 s on 16 vCPUs (AMD EPYC).", "vdW-DF2 relaxation (68 atoms): 273 s on 8 vCPUs (AMD EPYC).", "vdW-DF2 single point (68 atoms): 94 s on 16 vCPUs (AMD EPYC)."]}